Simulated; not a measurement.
{"formula": "NH4BAsO4F", "space_group": "Cc", "property": "band gap under pressure", "method": {"name": "r²SCAN+rVV10, from cells of slightly less and more volume with the shape and atoms relaxed, at 0 K", "program": "dft", "known_error": "In our tests of r²SCAN on nine mostly stiff crystals without moments, the gap's dE/d ln V was on average 1.0 eV from the measured one and its dE/dP 7 meV per GPa, though a soft crystal's error per GPa can be many times that."}, "notes": ["Its molecules, chains or layers are only weakly bound to one another, so the modulus, and any slope per GPa, is rough.", "The remaining notes are on the crystal's structure and ground state.", "The gap in r²SCAN+rVV10 is typically 20 to 30% too narrow, by our tests."], "structure": {"cell": {"a": 4.404, "b": 8.079, "c": 12.468, "beta": 90.15}, "sites": [["N", "4a", 0, 0.1487, 0], ["H", "4a", 0.0365, 0.1545, 0.0807], ["H", "4a", 0.1773, 0.0856, -0.0357], ["H", "4a", 0.302, 0.4137, 0.4836], ["H", "4a", 0.487, 0.2334, 0.468], ["B", "4a", 0.1101, 0.16, 0.6948], ["As", "4a", 0.103, 0.4826, 0.7777], ["O", "4a", 0.2764, 0.3104, 0.7271], ["O", "4a", 0.3341, 0.0264, 0.6831], ["O", "4a", 0.3821, 0.3714, 0.2774], ["O", "4a", 0.4837, 0.0305, 0.4025], ["F", "4a", 0.4752, 0.3223, 0.0936]], "relaxed_in": "r²SCAN+rVV10", "starting_structure": "a measured one from the Crystallography Open Database"}, "values": {"gap_slope_with_pressure_meV_per_GPa": 60.7, "gap_slope_with_log_volume_eV": -2.38, "least_direct_gap_slope_with_log_volume_eV": -2.38, "hydrostatic_bulk_modulus_GPa": 39.2}, "ground_state": {"method": "r²SCAN+rVV10", "program": "dft", "energy_above_hull_meV_per_atom": 20, "band_gap_eV": 5.49, "magnetic_order": "none"}, "notes_on_the_results": {"notes": ["With 2% less and more volume (steps of 0.02 in ln V), and the shape and atoms relaxed, the pressure changes by +0.83 and −0.74 GPa, which is a bulk modulus of 39.2 GPa. Each 1% of volume changes a by 0.29%, b by 0.15% and c by 0.56%, and the angles too.", "The r²SCAN+rVV10 gap changes by +48 meV when squeezed and by −47 meV when stretched, so dE/d ln V is −2.38 eV and dE/dP is 60.7 meV per GPa.", "The gap stays direct, so the least direct gap has nearly the same slope."]}, "run_times": {"this_property": ["r²SCAN+rVV10 relaxation in a fixed cell, 7 runs (24 atoms, 192 k-points): from 15 s (1 step) to 51 s (7 steps) on 16 vCPUs (AMD EPYC), summing to 3.8 min.", "r²SCAN+rVV10 single point with band energies, 3 runs (24 atoms): from 8 s (48 k-points, bands at 34 k-points) to 11 s (50 k-points, bands at 68 k-points) on 16 vCPUs (AMD EPYC), summing to 28 s.", "Together these used 67 vCPU-minutes."]}}